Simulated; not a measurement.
{"formula": "Co2Ge3S3", "space_group": "R-3", "property": "point defect", "of": {"defect": "interstitial H"}, "method": {"name": "DD-RSH-CAM supercell at one k-point, with the atoms held where r²SCAN left them after a search in PBEsol, and corrected for its size", "program": "VASP 6.6.1, with our DFT code for the band gap and the permittivities, and pydefect 0.10.1 for the correction", "known_error": "Hydrogen's levels were 0.13 eV from measured ones on average in eight semiconductors."}, "notes": ["This method can miss carriers that trap themselves on low-spin Co in its oxides, so it may miss one on Co here, and a shallow level may in truth be deep.", "Only its likeliest places were calculated, so a lower one may have been missed. Only the nearest neighbours are listed, so longer bonds may be left out."], "caution": "Some of these results are doubtful; see the notes after them.", "values": {"host_band_gap_eV": 0.71, "stable_charges": null, "transition_levels": [{"charges": "0/-1", "above_valence_band_eV": null, "below_conduction_band_eV": null}]}, "structure": {"cell": {"a": 11.304, "c": 13.877}, "sites": [["Co", "6c", 0, 0, 0.2447], ["Co", "18f", 0.0004, 0.4981, 0.7563], ["Ge", "18f", 0.0109, 0.8376, 0.3396], ["Ge", "18f", 0.0602, 0.4557, 0.6057], ["S", "18f", 0.0189, 0.8381, 0.8345], ["S", "18f", 0.0538, 0.4529, 0.1002]], "relaxed_in": "r²SCAN", "starting_structure": "a calculated one from the Materials Project"}, "ground_state": {"method": "r²SCAN", "program": "our DFT code", "energy_above_hull_meV_per_atom": 0, "magnetic_order": "none"}, "notes_on_the_results": {"notes": ["Charges from +1 to −1 were calculated, in a supercell of 64 atoms whose images lie 11.3 Å apart. There, at one mean-value k-point, away from Γ, VASP relaxed 14 defect structures with PBEsol, and then, with r²SCAN, the best at each charge that the defect held. A relaxation stops, often at its first step in the second functional, once it is predicted to gain under 4 meV more in the first or 8 meV in the second, and that gain is counted. One that runs out of steps may have up to 50 meV left. The size correction (after Kumagai and Oba) uses a static permittivity of 22.", "VASP then ran DD-RSH-CAM on two of the defect's structures and on the perfect cell, with the atoms held. Those are the states that were stable in r²SCAN or might become so, and the hybrid hasn't tested any other charge. The valence-band top is the perfect cell's highest level, moved by r²SCAN's step from its k-point to the true top, and the gap of 0.7 eV is DD-RSH-CAM's by our DFT code. DD-RSH-CAM's share of exact exchange falls from 100% at short range to 6% at long range, which is the inverse of the crystal's electronic permittivity, and is half way between at 0.4 Å. Where a band edge is made of d levels whose shell isn't full, DD-RSH-CAM's gap can be far too wide: by 1 to 3 eV in the monoxides from MnO to NiO (Liu et al., 2020, J. Phys.: Condens. Matter 32, 015502). In our tests it is 0.7 eV too wide in TiO₂, whose shell is empty, and in LiCoO₂, whose cobalt has no moment, it is 6.5 eV where HSE06 gives 4.2.", "In a hybrid, at least one of this crystal's defects came out stable throughout the gap with its spin spread over many atoms. So the host's own atoms probably take moments in any cell that has spin, which then lies far too low beside those that were run without it. No charge or level here is settled.", "As the Fermi level rises through the gap, the defect's charge seems to go from 0 to −1. (0/−1) came out shallow: no deeper state of its hole was found, and a hydrogen-like model with a calculated band mass of 0.29 free-electron masses binds it by under 0.01 eV. No positive state was found to be stable in the gap (though the crossing (+1/−1) lies only 0.07 eV inside the valence band).", "Counting from the valence-band top, the study from r²SCAN's energies, in HSE06's gap of 1.2 eV, has (+1/−1) at 0.24 eV. That puts (+1/−1) 0.95 eV below HSE06's conduction-band bottom.", "At a charge of −1, it has 1 Ge at 1.60 Å, and one Ge atom has moved 0.8 Å towards it.", "The remaining notes are on the crystal's structure and ground state.", "At its size, the gap in r²SCAN is typically 20 to 40% too narrow, by our tests, and can be under half the real one."]}, "run_times": {"this_property": ["Our DFT code, r²SCAN DFPT permittivity and Born charges with their ground state (32 atoms, 54 k-points, further k-points of its own for the field's response): 88 s on 16 vCPUs (AMD EPYC).", "Our DFT code, RPA@r²SCAN dielectric matrix at one q-point with its ground state (32 atoms, 1 k-point, 2,135 empty bands, 100 eV screening cutoff): 68 s on 16 vCPUs (AMD EPYC).", "Our DFT code, DD-RSH-CAM single point, 2 runs (32 atoms, 32 k-points): 7.4 to 7.9 min each on 16 vCPUs (AMD EPYC).", "Our DFT code, DD-RSH-CAM's screened stand-in single point with band energies (32 atoms, 32 k-points, bands at 1 k-point): 3.8 min on 32 vCPUs (AMD EPYC).", "Our DFT code, r²SCAN single point (32 atoms, 3×3×3 k-mesh): 19 s on 4 vCPUs (Intel Xeon 6975P-C).", "Our DFT code, HSE06 single point with band energies (32 atoms, 32 k-points, bands at 1 k-point): 2.2 min on 32 vCPUs (AMD EPYC).", "Our DFT code, HSE06 single point (32 atoms, 32 k-points): 4.6 min on 16 vCPUs (AMD EPYC).", "Our DFT code, r²SCAN single point with band energies (32 atoms, 54 k-points, bands at 4 k-points): 10 s on 16 vCPUs (AMD EPYC).", "Our DFT code, r²SCAN DFPT Γ-point phonons, permittivity and Born charges with their ground state (32 atoms, 54 k-points, further k-points of its own for the field's response): 10 s on one H100 GPU.", "pydefect, finite-size charge corrections, 16 runs: 2 s each on 4 vCPUs (AMD EPYC), summing to 32 s.", "Its runs, timed or not, include those on the perfect crystal, and the semilocal search for the defect's structures."]}}